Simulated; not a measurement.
{"formula": "LaIn3", "space_group": "Pm-3m", "property": "cell", "units": {"volume": "Å³ per atom", "a": "Å"}, "notes": ["A calculated cell leaves out zero-point and thermal expansion, unless its method names them.", "The starting structure is a calculated one from the Materials Project, with 4 atoms in the primitive cell.", "A method without structure_from relaxed the crystal itself. Its time sums all of its runs on this crystal, with any search of magnetic orders. A method with structure_from starts from that ground state, whose runs its time leaves out, and so does one with relaxed_again_from, which then relaxes the crystal by its own method. Runs on elements and free atoms, which many crystals share, are mostly left out too. Machines differ, so like runs' times can differ severalfold. K-points are counted before symmetry."], "calculated": {"the local density approximation": [{"method": "LDA", "program": "our DFT code", "values": {"volume": 25.24, "a": 4.656}, "vCPU_hours": 0.062, "longest_run": "Our DFT code, LDA single point (8 atoms, 216 k-points, spin-polarised, light settings): 8 s on 4 vCPUs (Intel Xeon)"}], "GGAs": [{"method": "AM05", "program": "VASP 6.6.1", "values": {"volume": 26.06, "a": 4.706}}, {"method": "BLYP", "program": "our DFT code", "values": {"volume": 29.87, "a": 4.925}, "vCPU_hours": 0.057, "longest_run": "Our DFT code, BLYP relaxation (4 atoms, 2,048 k-points, 2 steps): 10 s on 4 vCPUs (Intel Xeon)"}, {"method": "PBE", "program": "our DFT code", "values": {"volume": 27.59, "a": 4.797}, "vCPU_hours": 0.078, "longest_run": "Our DFT code, PBE single point (8 atoms, 216 k-points, spin-polarised, light settings): 11 s on 4 vCPUs (Intel Xeon)"}, {"method": "PBEsol", "program": "our DFT code", "values": {"volume": 26.03, "a": 4.704}, "vCPU_hours": 0.063, "longest_run": "Our DFT code, PBEsol relaxation (4 atoms, 500 k-points, 4 steps): 8 s on 4 vCPUs (AMD EPYC)"}, {"method": "revPBE", "program": "our DFT code", "values": {"volume": 28.3, "a": 4.838}, "vCPU_hours": 0.062, "longest_run": "Our DFT code, revPBE single point (8 atoms, 216 k-points, spin-polarised, light settings): 9 s on 4 vCPUs (Intel Xeon)"}, {"method": "RPBE", "program": "our DFT code", "values": {"volume": 28.59, "a": 4.854}, "vCPU_hours": 0.072, "longest_run": "Our DFT code, RPBE relaxation (4 atoms, 500 k-points, 5 steps): 8 s on 4 vCPUs (Intel Xeon)"}], "GGAs with dispersion forces": [{"method": "BEEF-vdW", "program": "VASP 6.6.1", "values": {"volume": 28.19, "a": 4.831}}, {"method": "optB86b-vdW", "program": "VASP 6.6.1", "values": {"volume": 26.72, "a": 4.746}}, {"method": "optB88-vdW", "program": "VASP 6.6.1", "values": {"volume": 27.42, "a": 4.787}}, {"method": "PBE+D3", "program": "our DFT code", "values": {"volume": 26.37, "a": 4.725}, "vCPU_hours": 0.073, "longest_run": "Our DFT code, PBE+D3 relaxation (4 atoms, 2,048 k-points, 4 steps): 11 s on 4 vCPUs (Intel Xeon)"}, {"method": "rev-vdW-DF2", "program": "VASP 6.6.1", "values": {"volume": 26.89, "a": 4.756}}, {"method": "revPBE+D3", "program": "our DFT code", "values": {"volume": 26.07, "a": 4.707}, "vCPU_hours": 0.079, "longest_run": "Our DFT code, revPBE+D3 single point (8 atoms, 216 k-points, spin-polarised, light settings): 10 s on 4 vCPUs (Intel Xeon)"}, {"method": "rVV10", "program": "VASP 6.6.1", "values": {"volume": 28.14, "a": 4.829}}, {"method": "vdW-DF-cx", "program": "VASP 6.6.1", "values": {"volume": 26.21, "a": 4.715}}, {"method": "vdW-DF2", "program": "VASP 6.6.1", "values": {"volume": 30.86, "a": 4.979}}, {"method": "vdW-DF3-opt2", "program": "VASP 6.6.1", "values": {"volume": 26.74, "a": 4.747}}], "meta-GGAs": [{"method": "LAK", "program": "VASP 6.6.1", "values": {"volume": 29.18, "a": 4.887}}, {"method": "MS2", "program": "VASP 6.6.1", "values": {"volume": 26.26, "a": 4.718}}, {"method": "revTPSS", "program": "VASP 6.6.1", "values": {"volume": 25.97, "a": 4.701}}, {"method": "r²SCAN", "program": "our DFT code", "values": {"volume": 27.08, "a": 4.767}, "vCPU_hours": 0.082, "longest_run": "Our DFT code, r²SCAN relaxation (4 atoms, 2,048 k-points, 4 steps): 14 s on 4 vCPUs (Intel Xeon)"}, {"method": "r²SCAN", "program": "VASP 6.6.1", "values": {"volume": 27.1, "a": 4.768}}, {"method": "r²SCAN+D3", "program": "our DFT code", "values": {"volume": 26.54, "a": 4.735}, "vCPU_hours": 0.08, "longest_run": "Our DFT code, r²SCAN+D3 relaxation (4 atoms, 2,048 k-points, 4 steps): 15 s on 4 vCPUs (Intel Xeon)"}, {"method": "r²SCAN+D4", "program": "our DFT code", "values": {"volume": 26.76, "a": 4.748}, "vCPU_hours": 0.084, "longest_run": "Our DFT code, r²SCAN+D4 relaxation (4 atoms, 2,048 k-points, 4 steps): 15 s on 4 vCPUs (Intel Xeon)"}, {"method": "r²SCAN+rVV10", "program": "our DFT code", "values": {"volume": 26.57, "a": 4.737}, "vCPU_hours": 0.09, "longest_run": "Our DFT code, r²SCAN+rVV10 single point (8 atoms, 216 k-points, spin-polarised, light settings): 9 s on 4 vCPUs (Intel Xeon)"}, {"method": "SCAN", "program": "VASP 6.6.1", "values": {"volume": 26.84, "a": 4.753}}], "hybrid functionals": [{"method": "B3LYP", "program": "our DFT code", "values": {"volume": 28.71, "a": 4.86}, "vCPU_hours": 0.49, "longest_run": "Our DFT code, B3LYP relaxation (4 atoms, 256 k-points, 5 steps): 91 s on 16 vCPUs (Intel Xeon)"}, {"method": "HSE06", "program": "our DFT code", "values": {"volume": 27.08, "a": 4.767}, "vCPU_hours": 0.19, "longest_run": "Our DFT code, HSE06 relaxation (4 atoms, 256 k-points, 2 steps): 25 s on 16 vCPUs (AMD EPYC)"}, {"method": "HSE06+D3", "program": "our DFT code", "values": {"volume": 25.4, "a": 4.666}, "vCPU_hours": 0.45, "longest_run": "Our DFT code, HSE06+D3 relaxation (4 atoms, 256 k-points, 5 steps): 80 s on 16 vCPUs (AMD EPYC)"}, {"method": "HSEsol", "program": "our DFT code", "values": {"volume": 26.14, "a": 4.711}, "vCPU_hours": 0.38, "longest_run": "Our DFT code, HSEsol relaxation (4 atoms, 256 k-points, 4 steps): 68 s on 16 vCPUs (Intel Xeon)"}, {"method": "PBE0", "program": "our DFT code", "values": {"volume": 26.96, "a": 4.76}, "vCPU_hours": 0.25, "longest_run": "Our DFT code, PBE0 relaxation (4 atoms, 256 k-points, 3 steps): 37 s on 16 vCPUs (AMD EPYC)"}, {"method": "r²SCAN0", "program": "our DFT code", "values": {"volume": 26.86, "a": 4.754}, "vCPU_hours": 0.42, "longest_run": "Our DFT code, r²SCAN0 relaxation (4 atoms, 256 k-points, 4 steps): 76 s on 16 vCPUs (Intel Xeon)"}, {"method": "r²SCANh", "program": "our DFT code", "values": {"volume": 26.97, "a": 4.76}, "vCPU_hours": 0.24, "longest_run": "Our DFT code, r²SCANh relaxation (4 atoms, 256 k-points, 3 steps): 34 s on 16 vCPUs (AMD EPYC)"}]}, "without_a_value": [{"methods": ["OFR2 in VASP"], "why": "Our set-up doesn't run it."}]}